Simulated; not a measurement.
{"formula": "TiFeSi2", "space_group": "Pbam", "property": "optical response and colour of a metal", "method": {"name": "r²SCAN", "program": "dft", "known_error": "In our tests on 21 metals, its reflectance near 633 nm missed the measured one by 4 percentage points in the median, but by 19 to 28 in copper, TiN and AuAl₂, and in an earlier test by 38 in VN."}, "notes": ["The spectrum is that of independent particles, without local fields or spin–orbit coupling. The free electrons' damping isn't calculated, but taken as 0.1 eV. The transitions between bands are smeared by 0.1 eV, and their lifetimes, which would smooth peaks and dips, are left out.", "A reflectance is a flat surface's at normal incidence, and the colour is that of its mirror reflection in daylight. They and ε are means over polarisations. The film is free-standing and has that mean ε, and the sunlight is AM1.5G. The sphere is far smaller than the wavelength, and a value for a range is a mean over photon energy.", "These are the figures of the magnetic order that is given, and can change much with that order. The plasma energy and colour can be far off if the moments are false.", "The lowest plasmon is taken as the first energy at which ε₁ rises through zero with an ε₂ under 2, or under 5 if that zero is sharp. The strongest peak of energy loss can lie far higher. Over 8 eV ε₁ often grazes zero, so the plasmon can be many eV wide, and another zero could have counted. Its energy hasn't been tested against measurement.", "The remaining notes are on the crystal's structure and ground state.", "r²SCAN can give a metal moments that are too large, or that the real one lacks, and can choose the wrong order."], "structure": {"cell": {"a": 8.588, "b": 9.379, "c": 7.628}, "sites": [["Ti", "4g", 0.1704, 0.1796, 0], ["Ti", "8i", 0.1709, 0.4554, 0.2378], ["Fe", "4e", 0, 0, 0.2451], ["Fe", "8i", 0.0859, 0.7496, 0.2492], ["Si", "4g", 0.0372, 0.6211, 0], ["Si", "4g", 0.1276, 0.8969, 0], ["Si", "4h", 0.0369, 0.6241, 0.5], ["Si", "4h", 0.1254, 0.9049, 0.5], ["Si", "8i", 0.1671, 0.1835, 0.3465]], "relaxed_in": "r²SCAN", "starting_structure": "a measured one from the Crystallography Open Database"}, "values": {"unscreened_plasma_energy_of_free_electrons_eV": 1.42, "least_unscreened_plasma_energy_over_polarisations_eV": 1.08, "polarisation_of_plasmon_and_onset": "along c", "lowest_plasmon_eV": 20.17, "interband_onset_eV": null, "reflectance_percent": {"450 nm": 46, "550 nm": 48, "633 nm": 49, "650 nm": 49}, "permittivity_at_633_nm": {"ε1": 6.5, "ε2": 20}, "interband_ε2": {"0.5 eV": 76, "0.75 eV": 42, "1 eV": 32, "1.25 eV": 25, "1.5 eV": 23, "2 eV": 19, "3 eV": 16, "5 eV": 13}, "colour_CIELAB": {"L*": 75, "a*": 1, "b*": 2, "C*": 2}, "sunlight_absorbed_by_an_opaque_piece_percent": 48, "daylight_through_a_10_nm_film_percent": 24, "width_of_hyperbolic_range_eV": 0.0, "absorption_of_a_small_sphere_in_water_um2_per_um3": {"400 to 700 nm": 12, "700 to 1350 nm": 5.1}, "mean_interband_ε2_from_800_to_2500_nm": 36}, "ground_state": {"method": "r²SCAN", "program": "dft", "energy_above_hull_meV_per_atom": 0, "magnetic_order": "antiferromagnetic"}, "notes_on_the_results": {"notes": ["The free electrons' plasma energy is 1.42 eV (1.2 along a, 1.1 along b and 1.8 along c). The plasmon is given for light polarised along c, where the crystal conducts best. That polarisation's ε₁ first rises through zero at 0.24 eV, but with an ε₂ of 173 that is too damped to count as a plasmon. The lowest zero that is sharp, or has little loss, is the plasmon at 20.17 eV.", "For light polarised along c, the ε₂ of the transitions between bands is already over 1 at 0.3 eV, the lowest energy that is looked at, so no onset is given. A clear window, in which it stays under 1 just above the plasmon, is looked for only where the plasmon lies under 5 eV.", "At 633 nm, depending on the polarisation, it reflects 53% along a, 46% along b and 49% along c, a contrast of 7 points.", "The absorption of a small sphere of it in water has no strong, clear peak between 0.5 and 5 eV, but rises to 35 μm² per μm³ by 5 eV. The sphere's plasmon needs ε₁ near −3.5 and a small ε₂.", "From 5.45 eV to 6.21 eV, ε₁ is negative for one polarisation and positive for another, and that is the widest of several such stretches. But to count as hyperbolic it has to be larger in size than ε₂ in both, and no such range is 0.05 eV wide. Within that stretch it comes nearest at 5.61 eV, where ε is 0.59 + 12i along a, 0.14 + 12i along b and −0.56 + 12i along c."]}, "run_times": {"this_property": ["r²SCAN single point with independent-particle optics (48 atoms, 160 k-points, 80-point k-mesh for the optics, 531 bands, k·p interpolation between the k-points, spin-polarised): 12 min on 16 vCPUs (AMD EPYC)."]}}